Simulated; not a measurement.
{"formula": "Ag2BeSnSe4", "space_group": "I-42m", "property": "Seebeck coefficient against doping and temperature", "of": {"carriers": "electrons"}, "method": {"name": "Boltzmann equation at a constant relaxation time, on HSE06's bands with spin–orbit coupling, as our own script fitted them to its levels and r²SCAN's", "program": "The DFT code and BoltzTraP2 26.3.1", "known_error": "In our tests on five undoped semimetals at 300 K, it had the wrong sign in two, and missed the measured coefficients by 8 to 79 μV/K, while it gave another, Fe₂VAl, a false gap of about 1 eV. In later tests with the DFT code on ScAs and WSi₂, whose bands overlap by over 1 eV, it had the right signs, and missed their small coefficients by up to 7 μV/K. In our tests on 16 doped crystals with gaps under 1 eV in r²SCAN, it missed 66 measured coefficients by 20 μV/K in the median, and nine in ten by under 70."}, "notes": ["BoltzTraP2 interpolated the bands from 136 k-points that symmetry leaves distinct, and misses further points near the edges by about 1 meV.", "Each mass is that of one parabolic band with as many electrons and the same conductivity or Seebeck coefficient. Those are of the electrons alone, and count the undoped crystal's own among them.", "The values without an axis are for grains of all orientations side by side.", "While one sign of carrier conducts, the coefficient depends on how the relaxation time changes with energy, and not on its length. The second set of values has scattering in proportion to the density of states, which in doped crystals missed measurements by more, nearly always falling short, and sometimes had the wrong sign.", "Doping only moves the Fermi level in the static crystal's bands, which is crude at 10²¹ per cm³. Phonon drag and polarons are left out, and whether the crystal can be so doped or so heated isn't calculated.", "The remaining notes are on the crystal's structure and ground state.", "The ground state's two gaps alone don't show whether spin–orbit coupling has inverted the bands.", "r²SCAN+rVV10 puts Cu's and Ag's filled d levels too high, so such a compound's gap is typically 0.6 to 1.1 eV too narrow, and can close."], "caution": "Some of these results are doubtful; see the notes after them.", "values": {"net_doping_per_cm3": [1e+18, 1e+19, 1e+20, 1e+21], "seebeck_coefficient_microvolt_per_K": {"300 K": [-244, -90, -58, null], "600 K": [-347, -174, -106, null], "900 K": [-356, -258, -151, null]}, "seebeck_coefficient_with_scattering_by_density_of_states_microvolt_per_K": {"300 K": [-189, -47, 34, null], "600 K": [-274, -97, 22, null], "900 K": [-310, -148, -7, null]}, "seebeck_coefficient_by_axis_microvolt_per_K": {"a": {"300 K": [-244, -90, -61, null], "600 K": [-348, -176, -112, null], "900 K": [-368, -264, -158, null]}, "c": {"300 K": [-243, -91, -43, null], "600 K": [-343, -168, -75, null], "900 K": [-305, -234, -108, null]}}, "conductivity_over_relaxation_time_1e18_per_ohm_m_s": {"300 K": [0.19, 1.7, 10, null], "600 K": [0.16, 1.5, 9.5, null], "900 K": [0.18, 1.2, 8.8, null]}, "conductivity_over_relaxation_time_by_axis_1e18_per_ohm_m_s": {"a": {"300 K": [0.23, 2.0, 12, null], "600 K": [0.2, 1.8, 12, null], "900 K": [0.22, 1.5, 11, null]}, "c": {"300 K": [0.11, 0.96, 5.3, null], "600 K": [0.093, 0.84, 4.7, null], "900 K": [0.099, 0.65, 4.0, null]}}, "undoped_seebeck_coefficient_microvolt_per_K": {"600 K": -348, "900 K": -244}, "undoped_seebeck_coefficient_with_scattering_by_density_of_states_microvolt_per_K": {"600 K": -541, "900 K": -359}, "undoped_seebeck_coefficient_by_axis_microvolt_per_K": {"a": {"600 K": -383, "900 K": -272}, "c": {"600 K": -218, "900 K": -135}}, "undoped_conductivity_over_relaxation_time_1e18_per_ohm_m_s": {"600 K": 0.0058, "900 K": 0.1}, "undoped_conductivity_over_relaxation_time_by_axis_1e18_per_ohm_m_s": {"a": {"600 K": 0.0069, "900 K": 0.12}, "c": {"600 K": 0.0037, "900 K": 0.06}}, "undoped_carriers_of_each_sign_per_cm3": {"600 K": 2.8e+16, "900 K": 6.1e+17}, "fermi_level_above_the_conduction_band_bottom_eV": {"300 K": [0.0, 0.1, 0.33, null], "600 K": [-0.07, 0.07, 0.3, null], "900 K": [-0.16, 0.01, 0.26, null]}, "conductivity_mass_in_electron_masses": {"300 K": [0.15, 0.17, 0.28, null], "600 K": [0.17, 0.19, 0.3, null], "900 K": [0.22, 0.23, 0.32, null]}, "seebeck_mass_in_electron_masses": {"300 K": [0.14, 0.15, 0.42, null], "600 K": [0.16, 0.18, 0.42, null], "900 K": [0.22, 0.24, 0.44, null]}, "highest_power_factor_over_relaxation_time_1e10_W_per_m_K2_s": {"300 K": 4.7, "600 K": 15, "900 K": 26}, "doping_at_that_power_factor_per_cm3": {"300 K": 2e+20, "600 K": 3e+20, "900 K": 3e+20}, "seebeck_coefficient_at_that_power_factor_microvolt_per_K": {"300 K": -49, "600 K": -83, "900 K": -107}, "with_a_coefficient_of_at_least_100_microvolt_per_K": {"highest_power_factor_over_relaxation_time_1e10_W_per_m_K2_s": {"300 K": 1.5, "600 K": 13}, "doping_at_that_power_factor_per_cm3": {"300 K": 4e+18, "600 K": 1e+20}, "seebeck_coefficient_at_that_power_factor_microvolt_per_K": {"300 K": -137, "600 K": -100}}, "gap_of_these_bands_eV": 0.64}, "structure": {"cell": {"a": 5.52, "c": 12.643}, "sites": [["Ag", "4d", 0, 0.5, 0.25], ["Be", "2a", 0, 0, 0], ["Sn", "2b", 0, 0, 0.5], ["Se", "8i", 0.2254, 0.2254, 0.1116]], "relaxed_in": "r²SCAN+rVV10", "starting_structure": "a calculated one, made by putting other elements into a structure from the Materials Project or the Crystallography Open Database and relaxing it with the learned potential PET-OMat"}, "ground_state": {"method": "r²SCAN+rVV10", "program": "dft", "energy_above_hull_meV_per_atom": 54, "magnetic_order": "none"}, "notes_on_the_results": {"notes": ["The bands are r²SCAN's, corrected by a fit to HSE06's own levels at 36 k-points. Near the edges the fit misses a point that is left out of it by about 6 meV, on average.", "The bands have a gap of 0.64 eV, against a gap of 0.13 eV in r²SCAN with spin–orbit coupling. HSE06 was made self-consistent on a thin k-mesh, which can widen a narrow gap by about 0.05 eV.", "Within 0.3 eV of their bottom, the conduction bands have minima at Γ (one valley) and at the zone-boundary point k = (0.5, 0.5, 0) (2 valleys, 0.30 eV higher). Here k is in the reciprocal axes of the conventional cell. Valleys with a barrier of under 15 meV between them count as one.", "The undoped crystal's own electrons and holes change the coefficient by 10 μV/K or more up to 10¹⁸ per cm³ at 900 K, and the second set's often at heavier doping and lower temperature too. Those values hang on the gap, and on giving electrons and holes the same relaxation time.", "The undoped values hang on the gap, and the coefficient above all on the assumption that electrons and holes have the same relaxation time. At 600 K they hold only for a perfect crystal, since a real one's defects can outnumber so few carriers. At 300 K the gap is too wide for the sums to give them.", "A null Seebeck coefficient at one doping is where the Fermi level would lie over 0.5 eV beyond the gap, which wasn't calculated.", "The highest power factor is sought among the dopings of 10¹⁷ to 10²¹ per cm³ that give the coefficient the carriers' own sign, and leave the Fermi level within 0.5 eV of the gap. At 300 and 600 K its coefficient is under 100 μV/K in size, so the carriers' own conduction of heat would leave a poor thermoelectric."]}, "run_times": {"this_property": ["r²SCAN single point, 2 runs (8 atoms): 7 s (75 k-points) and 14 s (200 k-points) on 4 vCPUs (AMD EPYC).", "r²SCAN single point with band energies, 3 runs (8 atoms, 147 k-points): from 9 s (bands at 3 k-points) to 18 s (bands at 70 k-points) on 4 vCPUs (AMD EPYC), summing to 37 s.", "r²SCAN+SOC single point with band energies, 6 runs (8 atoms, 147 k-points): from 10 s (bands at 6 k-points) to 33 s (bands at 80 k-points) on 16 vCPUs (AMD EPYC), summing to 1.9 min.", "Gaussian-process model of a hybrid's correction to the bands, 3 runs: 1 s each on 4 vCPUs (AMD EPYC), summing to 3 s.", "HSE06+SOC single point with band energies, 2 runs (8 atoms, 3×3×3 k-mesh, light settings): 92 s (bands at 12 k-points) and 2.5 min (bands at 18 k-points) on 16 vCPUs (AMD EPYC).", "BoltzTraP2, band interpolation and Boltzmann transport (8 atoms, 8 bands, 136 irreducible k-points): 8 s on 4 vCPUs (AMD EPYC).", "BoltzTraP2, band interpolation and search for valleys (8 atoms, 8 bands, 136 irreducible k-points): 8 s on 4 vCPUs (AMD EPYC).", "Together these used 1.7 vCPU-hours."]}}